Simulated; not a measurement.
{"formula": "Yb4Ni6Al23", "space_group": "C2/m", "property": "orbital make-up of the electronic states", "method": {"name": "r²SCAN, with Löwdin's projections of the states", "program": "our DFT code", "known_error": "In our tests on 61 crystals, our DFT code and VASP agreed within 0.05 eV on a centre and 1 point on a share nine times in ten, but another choice of orbitals often changes a share by 10 to 60% of itself, and typically moves a centre by 0.1 eV, or by 0.3 for an early metal's d and 0.7 for a metal's p."}, "notes": ["Our DFT code projects the states on free atoms' orbitals, made orthogonal by Löwdin's method, and our own script averages over energy, so counts and shares are approximate.", "A shell's centre is the mean energy of the middle 80% of its filled states, over all its element's atoms, and its marks are the means around their 10% and 90% points. Its count includes its share of the bonds, so a formally empty shell has one too.", "Energies are from the Fermi level, and states are counted down to −12 eV, or −17 for Yb 5d and Al 3p. A shell may have gaps between its marks, so its centre is a mean and needn't be a level. Weight in a distant band can pull a mark far out, and the centre too.", "Densities of states are of both spins, and are converged to about 5%, except beside narrow peaks and in dips. Those at the Fermi level are averaged over about 0.1 eV, so beside a steep edge they take in its tail.", "The rest of the states lies in shells that aren't named, such as most elements' outer s, or in no orbital, as between the atoms. Most metals' empty p shells aren't projected on, so their neighbours' counts and shares take in part of that weight.", "The d shell of Yb is wide enough to take in part of the neighbours' states, so its weight in the filled states and at the Fermi level can be too high.", "These states are calculated without spin–orbit coupling, which would split Yb 4f.", "The remaining notes are on the crystal's structure and ground state.", "r²SCAN binds trivalent Yb too weakly, by about 0.6 eV for each Yb atom beyond its usual error, and divalent YbCl₂ by 0.4, in our tests against measurement. It also puts Yb's filled 4f levels too high, which narrows the gap of a compound of divalent Yb or closes it."], "caution": "The crystal's structure or ground state is in some doubt; see the notes after the results.", "structure": {"cell": {"a": 15.766, "b": 4.049, "c": 18.008, "beta": 112.72}, "sites": [["Yb", "4i", 0.2637, 0, 0.7178], ["Yb", "4i", 0.4243, 0, 0.0927], ["Ni", "4i", 0.0069, 0, 0.635], ["Ni", "4i", 0.2284, 0, 0.8981], ["Ni", "4i", 0.3109, 0, 0.4334], ["Al", "2a", 0, 0, 0], ["Al", "4i", 0.08, 0, 0.1857], ["Al", "4i", 0.0903, 0, 0.5497], ["Al", "4i", 0.0922, 0, 0.7798], ["Al", "4i", 0.1448, 0, 0.3559], ["Al", "4i", 0.2014, 0, 0.0204], ["Al", "4i", 0.2555, 0, 0.5471], ["Al", "4i", 0.2719, 0, 0.1762], ["Al", "4i", 0.379, 0, 0.9051], ["Al", "4i", 0.39, 0, 0.3373], ["Al", "4i", 0.4321, 0, 0.5615], ["Al", "4i", 0.468, 0, 0.7202]], "relaxed_in": "r²SCAN", "starting_structure": "a measured one from the Crystallography Open Database"}, "values": {"filled_shells": {"Yb 5d": {"electrons_per_atom": 2.4, "centre_eV": -3.04, "lower_mark_eV": -7.4, "upper_mark_eV": -0.6}, "Yb 4f": {"electrons_per_atom": 13.7, "centre_eV": -0.38, "lower_mark_eV": -0.5, "upper_mark_eV": -0.3}, "Ni 3d": {"electrons_per_atom": 8.9, "centre_eV": -2.64, "lower_mark_eV": -3.9, "upper_mark_eV": -1.5}, "Al 3p": {"electrons_per_atom": 2.1, "centre_eV": -3.7, "lower_mark_eV": -7.9, "upper_mark_eV": -0.9}}, "states_at_the_fermi_level_per_eV_per_atom": 0.31, "mean_states_per_eV_per_atom_in_ranges_from_the_fermi_level": {"−1.5 to 0 eV": 1.51, "−0.3 to 0 eV": 0.89, "0 to 0.3 eV": 0.26, "0 to 1.5 eV": 0.29}, "shares_at_the_fermi_level_percent": {"Al 3p": 34, "Yb 4f": 33, "Yb 5d": 13, "Ni 3d": 9, "the rest": 10}, "states_at_the_fermi_level_per_eV_per_atom_of_its_element": {"Yb 5d": 0.34, "Yb 4f": 0.83, "Ni 3d": 0.15, "Al 3p": 0.15}}, "ground_state": {"method": "r²SCAN", "program": "our DFT code", "energy_above_hull_meV_per_atom": 0, "magnetic_order": "none"}, "notes_on_the_results": {"notes": ["Within 1.5 eV of the Fermi level the density of states, per eV and atom and averaged over about 0.1 eV, is highest (6.70) at −0.40 eV. It stays above half of that from −0.47 to −0.28 eV. Within 1.5 eV of the Fermi level it is lowest (0.24) at +0.95 eV.", "The remaining notes are on the crystal's structure and ground state.", "Spin–orbit coupling takes the ground state's density of states at the Fermi level from 0.31 to 0.57 per eV per atom. So large a change may come from a sharp peak, and is then unreliable."]}, "run_times": {"this_property": ["Our DFT code, r²SCAN single point with density of states (33 atoms, 9×9×9 k-mesh, 17×17×17 k-mesh for the density of states): 16 min on 16 vCPUs (AMD EPYC)."]}}